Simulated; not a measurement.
{"formula": "NaY2OsO6", "space_group": "P2_1/c", "property": "Mössbauer parameters", "of": {"nucleus": "189Os"}, "method": {"name": "r²SCAN", "program": "dft", "known_error": "These runs use the DFT code's usual PAW data, as the ground state did."}, "notes": ["The parameters are for atoms at rest. Velocities are for the γ ray of 36.2 keV. The coupling is eQVzz, for the ground level's tabulated quadrupole moment Q of +860 mb (Stone, IAEA, INDC(NDS)-0833, 2021).", "The hyperfine field rests on the calculated magnetic order, leaves out its orbital and dipolar parts, which can be as large, and isn't given as a value. It has hardly been tested at this nucleus, and may be several times off.", "The isomer shift is against a source of ¹⁸⁹Ir, from the density at the nucleus by a straight line that is fitted to the measured shifts of 5 sites. So few sites, none of them in an alloy, make the known error itself unsure, and three of them are complex ions, which we calculated in salts of our own choice. We haven't compared this nucleus's calculated couplings with measured ones.", "Spin–orbit coupling is left out, which can move the gradients at and beside Os. In our tests it moved some heavy elements' by next to nothing, and Bi's in Bi₂Se₃ by over half.", "The gradients are those of the magnetic state, whose order, uneven filling of the orbitals or slight distortion can give a site a gradient or an asymmetry that the structure's symmetry forbids.", "The gradient at Os depends on how its open d shell is filled, which spin–orbit coupling, left out here, can change. In our tests on four salts of Fe with nearly degenerate d orbitals, the splittings were mostly 1.6 to 3 times too large.", "Where the asymmetry is near 1, the signs and Vzz's axis say little.", "The remaining notes are on the crystal's structure and ground state.", "With spin–orbit coupling a gap in r²SCAN is usually too narrow, so it needn't be nearer the real one than the gap without.", "The magnetic orders were compared without spin–orbit coupling, which is strong on Os, and can change which is lowest.", "r²SCAN can choose the wrong magnetic order, or give one to a crystal that really has none."], "caution": "The crystal's structure or ground state is in some doubt; see the notes after the results.", "values": {"sites": {"Os": {"isomer_shift_mm_per_s": -0.17, "quadrupole_coupling_mm_per_s": -3.9, "Vzz_1e21_V_per_m2": -5.48, "asymmetry": 0.92, "Vzz_axis": "towards a neighbouring O", "contact_hyperfine_field_T": null}}}, "structure": {"cell": {"a": 5.385, "b": 5.783, "c": 9.411, "beta": 123.13}, "sites": [["Na", "2a", 0, 0, 0], ["Y", "4e", 0.216, 0.0711, 0.7413], ["Os", "2d", 0.5, 0, 0.5], ["O", "4e", 0.1468, 0.1733, 0.4451], ["O", "4e", 0.2523, 0.7181, 0.4145], ["O", "4e", 0.4127, 0.0707, 0.2723]], "relaxed_in": "r²SCAN", "starting_structure": "a calculated one from the Open Quantum Materials Database"}, "ground_state": {"method": "r²SCAN", "program": "dft", "energy_above_hull_meV_per_atom": 14, "magnetic_order": "antiferromagnetic"}, "notes_on_the_results": {"notes": ["At Os the calculation gives a contact hyperfine field of size 105.3 T.", "By Löwdin's projections in the DFT code, Os's d orbitals hold 5.72 electrons, and dxy + dx²−y² − (dxz + dyz)/2 − dz² is +0.01, with z along the axis of Vzz. These counts move charge from anions to cations, so they compare only between sites with like neighbours, and to about 0.03 electron. A positive imbalance makes Vzz more positive, but uneven p orbitals, which aren't counted, often outweigh it.", "The remaining notes are on the crystal's structure and ground state.", "Without a U, the gap in r²SCAN of a compound with moments on an open d shell can be several times too narrow."]}, "run_times": {"this_property": ["r²SCAN single point with electric field gradients (20 atoms, 160 k-points, spin-polarised): 3.0 min on 4 vCPUs (Intel Xeon).", "r²SCAN single point (20 atoms, 160 k-points, spin-polarised): 62 s on 16 vCPUs (Intel Xeon).", "Together these used 29 vCPU-minutes."]}}